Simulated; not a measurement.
{"formula": "Ta9O21(PO4)", "space_group": "I-4", "property": "dielectric response", "method": {"name": "r²SCAN perturbation theory, at 0 K", "program": "dft"}, "notes": ["The indices and the reflectance, at normal incidence, hold well below the gap and above the vibrations, and the polarisability is by Clausius and Mossotti's relation. A single permittivity is a mean over directions, and the single index and the reflectance follow from the mean electronic permittivity. The principal indices are listed lowest first, and the birefringence is their spread.", "Tensors have x along a and y in the plane of a and b, and a Born tensor is that of the atom at its site's listed position, with a row for each direction of the field. An element's sites are numbered in the structure's order.", "The listed frequencies are harmonic, at Γ and transverse, with each degenerate set given once. Stability away from Γ wasn't calculated.", "The values leave out spin–orbit coupling.", "The remaining notes are on the crystal's structure and ground state.", "In a wide-gap oxide of Ti, V, Nb, Ta, Mo or W, the gap in r²SCAN is typically 0 to 15% below the measured edge of absorption, by our tests."], "caution": "Some of these results are doubtful; see the notes after them.", "values": {"static_permittivity": null, "electronic_permittivity": 4.46, "ionic_permittivity": null, "refractive_index": 2.11, "principal_refractive_indices": [2.091, 2.123, 2.123], "birefringence": 0.032, "reflectance_below_the_gap": 0.128, "electronic_polarisability_Å3_per_formula_unit": 59.7, "static_permittivity_tensor": null, "electronic_permittivity_tensor": [[4.51, 0, 0], [0, 4.51, 0], [0, 0, 4.37]], "born_charges_e": [{"site": "Ta1", "mean": 8.79, "tensor": [[8.25, 0.4, 0], [-0.4, 8.25, 0], [0, 0, 9.86]]}, {"site": "Ta2", "mean": 7.13, "tensor": [[8.1, -0.09, -0.08], [-0.44, 6.65, 0.01], [-0.16, -0.12, 6.65]]}, {"site": "Ta3", "mean": 6.95, "tensor": [[7.16, 0.43, -0.04], [0.52, 7.1, 0.14], [-0.06, -0.32, 6.59]]}, {"site": "P", "mean": 4.78, "tensor": [[5.5, -1.27, 0], [1.27, 5.5, 0], [0, 0, 3.33]]}, {"site": "O1", "mean": -3.44, "tensor": [[-1.39, -0.06, 0], [0.06, -1.39, 0], [0, 0, -7.55]]}, {"site": "O2", "mean": -2.73, "tensor": [[-5.3, 1.93, -0.07], [1.62, -1.91, 0.01], [-0.13, 0.06, -0.98]]}, {"site": "O3", "mean": -2.39, "tensor": [[-3.58, 1.56, -0.75], [0.98, -2.17, 0.44], [-0.55, 0.42, -1.41]]}, {"site": "O4", "mean": -2.8, "tensor": [[-2.32, -2.19, 0.03], [-1.89, -5.06, 0.05], [0.04, 0.05, -1.02]]}, {"site": "O5", "mean": -2.94, "tensor": [[-1.53, -0.51, -0.02], [-0.33, -2.25, -0.03], [0.01, 0, -5.06]]}, {"site": "O6", "mean": -2.9, "tensor": [[-2.24, 0.34, 0.14], [0.53, -1.48, -0.17], [0.15, -0.04, -4.99]]}, {"site": "O7", "mean": -2.85, "tensor": [[-2.01, -1.95, -0.05], [-1.93, -5.34, -0.04], [-0.02, 0.04, -1.18]]}], "infrared_active_frequencies_cm-1": [15, 63, 78, 84, 93, 106, 141, 144, 155, 165, 172, 173, 194, 200, 213, 228, 232, 235, 248, 251, 259, 260, 262, 268, 280, 286, 294, 316, 353, 379, 380, 397, 403, 451, 452, 469, 481, 511, 522, 540, 589, 589, 656, 663, 695, 723, 796, 815, 962, 970, 1050, 1094], "permittivity_that_each_adds": null, "other_optical_frequencies_cm-1": [59, 88, 107, 109, 147, 180, 188, 232, 237, 249, 278, 279, 292, 343, 371, 423, 471, 482, 525, 655, 665, 949, 1028, 1042], "highest_polar_longitudinal_frequency_cm-1": 1120}, "structure": {"cell": {"a": 15.613, "c": 3.832}, "sites": [["Ta", "2a", 0, 0, 0], ["Ta", "8g", 0.1067, 0.2198, 0.9915], ["Ta", "8g", 0.1151, 0.6724, 0.0025], ["P", "2c", 0, 0.5, 0.25], ["O", "2b", 0, 0, 0.5], ["O", "8g", 0.0097, 0.7211, 0.9921], ["O", "8g", 0.0525, 0.4359, 0.468], ["O", "8g", 0.054, 0.1154, 0.9969], ["O", "8g", 0.1135, 0.2531, 0.4904], ["O", "8g", 0.1446, 0.6556, 0.5109], ["O", "8g", 0.1757, 0.78, 0.0175]], "relaxed_in": "r²SCAN", "starting_structure": "a calculated one from the Materials Project"}, "ground_state": {"method": "r²SCAN", "program": "dft", "energy_above_hull_meV_per_atom": 0, "magnetic_order": "none"}, "notes_on_the_results": {"notes": ["The static permittivity is too unsure to count as a result. A polar vibration, at 15 cm⁻¹, is too near zero to tell whether the crystal would distort, since for such a vibration a real frequency under 20 cm⁻¹ can't be told from an imaginary one. As calculated, the static permittivity would be 27.6 in the plane of a and b and 145 along c, with a mean of 66.8. The polar vibrations' mean frequency, weighted by what each adds and taken over inverse squares, is only roughly 19 cm⁻¹.", "The lowest optical vibration's kinetic energy is 97% Ta, and the highest one's 72% O and 26% P."], "on_the_method": {"known_error": "In our tests against measurements, in r²SCAN, electronic permittivities under 5, in transition metals' compounds, were typically 10% off (4 crystals)."}}, "run_times": {"this_property": ["r²SCAN DFPT Γ-point phonons, permittivity and Born charges with their ground state (35 atoms, 24 k-points, further k-points of its own for the field's response): 88 s on 16 vCPUs (AMD EPYC).", "r²SCAN DFPT Γ-point phonons with their ground state (35 atoms, 80 k-points): 3.0 min on 16 vCPUs (AMD EPYC).", "Together these used 71 vCPU-minutes."]}}